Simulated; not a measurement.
{"formula": "NaAsF6", "space_group": "Fm-3m", "property": "electric field gradients and quadrupole couplings", "method": {"name": "r²SCAN", "program": "dft", "known_error": "In our tests on 74 crystals, 83 quadrupole couplings of various elements lay typically 10% from the measured ones, and within 25% four times in five, though small ones can be far off."}, "notes": ["The gradients are for atoms at rest. Vzz is the tensor's principal value of largest size.", "The remaining notes are on the crystal's structure and ground state.", "A real form can lie above another if it is made at high pressure or temperature. DFT can also misrank two forms, as r²SCAN puts rutile above anatase, and hcp Co above bcc.", "The gap of a halide in r²SCAN is typically 25 to 35% too narrow, by our tests."], "caution": "The crystal's structure or ground state is in some doubt; see the notes after the results.", "values": {"sites": {"Na": {"Vzz_1e21_V_per_m2": 0.0}, "As": {"Vzz_1e21_V_per_m2": 0.0}, "F": {"Vzz_1e21_V_per_m2": 20.2, "asymmetry": 0.0, "Vzz_axis": "along ⟨100⟩ (towards a neighbouring As)"}}}, "structure": {"cell": {"a": 8.009}, "sites": [["Na", "4a", 0, 0, 0], ["As", "4b", 0.5, 0.5, 0.5], ["F", "24e", 0.2833, 0, 0]], "relaxed_in": "r²SCAN", "starting_structure": "a calculated one from the Materials Project"}, "ground_state": {"method": "r²SCAN", "program": "dft", "energy_above_hull_meV_per_atom": 10, "magnetic_order": "none"}, "notes_on_the_results": {"notes": ["Among the atoms of F, Vzz lies along 3 different directions.", "By Löwdin's projections, F's p orbital along the axis of Vzz holds 1.69 electrons, and the two across it 1.96 each on average. These counts move charge from anions to cations, so they compare only between sites with like neighbours, and to about 0.03 electron. In our tests such counts followed large changes of a gradient, but not always those of about 10%.", "The remaining notes are on the crystal's structure and ground state.", "The crystal lies 10 meV per atom above another structure of this formula, one from the Materials Project in space group R-3."]}, "run_times": {"this_property": ["r²SCAN single point with electric field gradients (8 atoms, 7×7×7 k-mesh): 4 s on 4 vCPUs (AMD EPYC).", "r²SCAN single point (8 atoms, 7×7×7 k-mesh): 4 s on 4 vCPUs (AMD EPYC).", "Together these used 32 vCPU-seconds."]}}